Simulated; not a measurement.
{"formula": "Bi2O2(BO3)", "space_group": "Cmc2_1", "property": "relaxed structure and formation energy", "method": {"name": "r²SCAN", "program": "dft", "known_error": "On oxides and halides in our tests, it missed measured formation enthalpies by 0.07 eV per atom and volumes by 1% on average. Its competing phases and elements may have used any of our builds. Put on one zero, their energies agreed within 0.13 meV per atom in nine of ten, but about one magnetic run in fifty ended in another state."}, "notes": ["A learned potential took the relaxation's first steps, and DFT finished it. No distortion of lower symmetry was looked for, except any that an order of spins or orbitals brings, so the crystal may be unstable against one.", "The values with spin–orbit coupling rest on a further run, with no atom moved. All the others leave it out. In our tests on four compounds of Pb, formation energies lay 0.12 eV per atom below measured enthalpies on average without the coupling, and 0.03 below with it.", "The hull is built from a list of measured and predicted phases of these elements, in the same method. Most of those were relaxed by a learned potential and then loosely by DFT, which in a few left the potential's cell as it was.", "Without spin–orbit coupling, which lowers free atoms of Tl, Pb, Bi and Po, the cohesive energy is too high.", "The states at the Fermi level are averaged over about 0.1 eV.", "A label such as O1 counts that element's sites, in the structure's order.", "The formation energy is relative to rhombohedral Bi, α-rhombohedral B and O₂ molecules.", "Our list of phases has no other structure of this formula, so none was compared.", "The relaxed crystal is itself among the listed phases, one from the Materials Project."], "caution": "Some of these results are doubtful; see the notes after them.", "structure": {"cell": {"a": 13.734, "b": 5.427, "c": 5.495}, "sites": [["Bi", "8b", 0.1579, 0.2297, 0], ["B", "4a", 0, 0.3055, 0.4333], ["O", "4a", 0, 0.4403, 0.9551], ["O", "8b", 0.0878, 0.1859, 0.4175], ["O", "8b", 0.2417, 0.4982, 0.2294]], "relaxed_in": "r²SCAN", "before_relaxation": {"source": "a calculated one from the Materials Project", "space_group": "Cmc2_1", "cell": {"a": 13.861, "b": 5.486, "c": 5.59}, "sites": [["Bi", "8b", 0.158, 0.2295, 0], ["B", "4a", 0, 0.3048, 0.425], ["O", "4a", 0, 0.4422, 0.9442], ["O", "8b", 0.0874, 0.1839, 0.4094], ["O", "8b", 0.2412, 0.4988, 0.2305]]}}, "values": {"formation_energy_eV_per_atom": -1.578, "energy_above_hull_meV_per_atom": 77, "cohesive_energy_eV_per_atom": 4.7, "band_gap_eV": 0.0, "states_at_fermi_level_per_eV_per_atom": 0.28, "unenhanced_sommerfeld_coefficient_mJ_per_K2_per_mol_of_atoms": 0.66, "density_g_per_cm3": 8.25, "volume_Å3_per_atom": 12.8, "magnetic_order": "none", "formation_energy_with_spin_orbit_eV_per_atom": -1.451, "band_gap_with_spin_orbit_eV": 0.0, "states_at_fermi_level_with_spin_orbit_per_eV_per_atom": 0.27, "dimensions_of_bonding": 3, "is_polar": true, "nearest_neighbours_Å": {"B–O": 1.37, "Bi–O": 2.24}, "neighbours": {"Bi": "7 O at 2.24 to 2.50 Å", "B": "3 O (2 at 1.37 and 1 at 1.38 Å)", "O1": "1 B at 1.38 Å and 2 Bi at 2.46 Å", "O2": "1 B at 1.37 Å and 2 Bi at 2.49 and 2.50 Å", "O3": "4 Bi at 2.24 to 2.39 Å"}, "shortest_distances_of_other_pairs_Å": {"Bi–Bi": 3.71}, "lowest_mixture_of_other_formulas": [{"formula": "Bi4O3(BO3)2", "space_group": "P2_1/c", "share_of_atoms": 0.938, "formation_energy_eV_per_atom": -1.764, "structure_is_from": "the Materials Project"}, {"formula": "O2", "space_group": "C2/m", "share_of_atoms": 0.062, "formation_energy_eV_per_atom": -0.028, "structure_is_from": "the Materials Project"}], "energy_above_that_mixture_meV_per_atom": 77}, "notes_on_the_results": {"notes": ["Through its 7 O, Bi shares edges with 6 Bi, and corners with 3 Bi and 3 B. Through its 3 O, B shares corners with 6 Bi.", "No lower state came from starting with parallel or opposed spins. The first, coarse run had moments, which died in the relaxation.", "Its electrons could fill whole bands, but these overlap the next by at least 0.76 eV.", "By the formula's charges, its Bi has a partly filled s shell, so in the real crystal those ions may split into two valences and open a gap. In our tests BaBiO₃, SrBiO₃ and BiO₂ were metals with one Bi site, but had gaps in lower forms with two."]}, "run_times": {"relaxation_and_ground_state": ["The learned potential PET-MAD, first guess at the structure, which DFT may not use (16 atoms): 16 s on 4 vCPUs (AMD EPYC).", "r²SCAN single point, 9 runs (16 atoms): from 10 s (120 k-points, light settings) to 59 s (120 k-points, spin-polarised, light settings) on 4 vCPUs, summing to 5.3 min.", "r²SCAN single point (16 atoms, 120 k-points, spin-polarised, light settings): 29 s on 16 vCPUs (AMD EPYC).", "r²SCAN relaxation (16 atoms, 200 k-points, spin-polarised, 8 steps): 26 s on 16 vCPUs (AMD EPYC).", "r²SCAN relaxation (16 atoms, 200 k-points, spin-polarised, 8 steps): 5 s on one H100 GPU.", "r²SCAN single point with band energies (16 atoms, 200 k-points, bands at 214 k-points): 3 s on one H100 GPU.", "r²SCAN single point with density of states (16 atoms, 162 k-points, 1,296-point k-mesh for the density of states): 17 s on 16 vCPUs (AMD EPYC).", "r²SCAN+SOC single point with density of states (16 atoms, 162 k-points, 1,296-point k-mesh for the density of states): 84 s on 16 vCPUs (AMD EPYC).", "Together these used 64 vCPU-minutes and 8 s of an H100."]}}